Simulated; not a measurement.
{"formula": "Ge(SO4)2", "space_group": "C2/c", "property": "infrared spectrum", "method": {"name": "r²SCAN+rVV10, from the harmonic vibrations at Γ and the Born charges, with the response to a field in r²SCAN", "program": "dft", "known_error": "In our tests of r²SCAN on 200 measured infrared and Raman lines of 41 crystals, half of the frequencies were within 1.6% and nine in ten within 7%, soft ones worst, but no intensity was compared with a measurement."}, "notes": ["By symmetry, the optical modes are 16Ag + 17Bg, seen in Raman spectra alone; and 15Au + 15Bu, seen in infrared spectra alone.", "Only a few kinds of bond are examined in naming a mode's motion, so it may also stretch others.", "The lines are at their harmonic, transverse frequencies. Stability away from Γ wasn't calculated. Intensities are areas, averaged over directions and for a mole of the formula as it's written. A relative one has the largest as 100, and is null where symmetry forbids the line. Brackets give the direction of the field that is absorbed. Only the main shares of the kinetic energy are given.", "The remaining notes are on the crystal's structure and ground state.", "The gap in r²SCAN+rVV10 is typically 20 to 30% too narrow, by our tests."], "caution": "Some of these results are doubtful; see the notes after them.", "values": {"infrared_active_lines": 30, "strongest_line_cm-1": 949, "its_intensity_km_per_mol": 1184, "total_intensity_km_per_mol": 5846, "highest_polar_longitudinal_frequency_cm-1": 1424, "lines": [{"frequency_cm-1": 70, "symmetry": "Bg", "relative_intensity": null, "raman_active": true, "kinetic_energy": "O 71%, S 27%", "motion": "shifts SO₄ groups"}, {"frequency_cm-1": 92, "symmetry": "Ag", "relative_intensity": null, "raman_active": true, "kinetic_energy": "O 55%, Ge 29%, S 16%"}, {"frequency_cm-1": 98, "symmetry": "Bg", "relative_intensity": null, "raman_active": true, "kinetic_energy": "Ge 54%, O 41%"}, {"frequency_cm-1": 115, "symmetry": "Ag", "relative_intensity": null, "raman_active": true, "kinetic_energy": "O 70%, S 21%"}, {"frequency_cm-1": 119, "symmetry": "Bu (⊥ b)", "relative_intensity": 0, "raman_active": false, "kinetic_energy": "O 59%, S 21%, Ge 20%"}, {"frequency_cm-1": 128, "symmetry": "Au (∥ b)", "relative_intensity": 0, "raman_active": false, "kinetic_energy": "O 60%, S 35%", "motion": "shifts SO₄ groups"}, {"frequency_cm-1": 159, "symmetry": "Bu (⊥ b)", "relative_intensity": 0, "raman_active": false, "kinetic_energy": "O 88%", "motion": "turns SO₄ groups"}, {"frequency_cm-1": 175, "symmetry": "Bg", "relative_intensity": null, "raman_active": true, "kinetic_energy": "O 89%", "motion": "turns SO₄ groups"}, {"frequency_cm-1": 192, "symmetry": "Bg", "relative_intensity": null, "raman_active": true, "kinetic_energy": "O 47%, S 32%, Ge 21%", "motion": "shifts SO₄ groups"}, {"frequency_cm-1": 193, "symmetry": "Au (∥ b)", "relative_intensity": 0, "raman_active": false, "kinetic_energy": "O 99%", "motion": "turns SO₄ groups"}, {"frequency_cm-1": 193, "symmetry": "Bg", "relative_intensity": null, "raman_active": true, "kinetic_energy": "O 68%, Ge 19%"}, {"frequency_cm-1": 206, "symmetry": "Ag", "relative_intensity": null, "raman_active": true, "kinetic_energy": "O 84%", "motion": "turns SO₄ groups"}, {"frequency_cm-1": 233, "symmetry": "Ag", "relative_intensity": null, "raman_active": true, "kinetic_energy": "O 64%, S 25%", "motion": "shifts SO₄ groups"}, {"frequency_cm-1": 235, "symmetry": "Au (∥ b)", "relative_intensity": 0, "raman_active": false, "kinetic_energy": "O 85%", "motion": "turns SO₄ groups"}, {"frequency_cm-1": 235, "symmetry": "Bu (⊥ b)", "relative_intensity": 5, "raman_active": false, "kinetic_energy": "O 76%, Ge 20%", "motion": "turns SO₄ groups"}, {"frequency_cm-1": 236, "symmetry": "Bg", "relative_intensity": null, "raman_active": true, "kinetic_energy": "O 84%", "motion": "turns SO₄ groups"}, {"frequency_cm-1": 273, "symmetry": "Au (∥ b)", "relative_intensity": 1, "raman_active": false, "kinetic_energy": "O 72%, S 18%", "motion": "shifts SO₄ groups"}, {"frequency_cm-1": 275, "symmetry": "Ag", "relative_intensity": null, "raman_active": true, "kinetic_energy": "O 81%", "motion": "turns SO₄ groups"}, {"frequency_cm-1": 284, "symmetry": "Bu (⊥ b)", "relative_intensity": 34, "raman_active": false, "kinetic_energy": "O 52%, Ge 42%"}, {"frequency_cm-1": 300, "symmetry": "Ag", "relative_intensity": null, "raman_active": true, "kinetic_energy": "O 65%, Ge 30%"}, {"frequency_cm-1": 307, "symmetry": "Bg", "relative_intensity": null, "raman_active": true, "kinetic_energy": "O 63%, Ge 24%"}, {"frequency_cm-1": 309, "symmetry": "Bu (⊥ b)", "relative_intensity": 6, "raman_active": false, "kinetic_energy": "O 87%", "motion": "turns SO₄ groups"}, {"frequency_cm-1": 312, "symmetry": "Au (∥ b)", "relative_intensity": 0, "raman_active": false, "kinetic_energy": "O 88%", "motion": "turns SO₄ groups"}, {"frequency_cm-1": 322, "symmetry": "Ag", "relative_intensity": null, "raman_active": true, "kinetic_energy": "O 71%, S 28%", "motion": "shifts SO₄ groups"}, {"frequency_cm-1": 368, "symmetry": "Bg", "relative_intensity": null, "raman_active": true, "kinetic_energy": "O 96%", "motion": "bends SO₄ groups"}, {"frequency_cm-1": 373, "symmetry": "Bu (⊥ b)", "relative_intensity": 15, "raman_active": false, "kinetic_energy": "O 63%, Ge 29%"}, {"frequency_cm-1": 377, "symmetry": "Ag", "relative_intensity": null, "raman_active": true, "kinetic_energy": "O 97%", "motion": "bends SO₄ groups"}, {"frequency_cm-1": 394, "symmetry": "Bu (⊥ b)", "relative_intensity": 3, "raman_active": false, "kinetic_energy": "O 82%", "motion": "bends SO₄ groups"}, {"frequency_cm-1": 396, "symmetry": "Au (∥ b)", "relative_intensity": 6, "raman_active": false, "kinetic_energy": "O 65%, Ge 27%"}, {"frequency_cm-1": 407, "symmetry": "Au (∥ b)", "relative_intensity": 4, "raman_active": false, "kinetic_energy": "O 68%, Ge 24%"}, {"frequency_cm-1": 417, "symmetry": "Bg", "relative_intensity": null, "raman_active": true, "kinetic_energy": "Ge 47%, O 42%"}, {"frequency_cm-1": 546, "symmetry": "Bu (⊥ b)", "relative_intensity": 5, "raman_active": false, "kinetic_energy": "O 78%, S 22%", "motion": "bends SO₄ groups"}, {"frequency_cm-1": 552, "symmetry": "Au (∥ b)", "relative_intensity": 10, "raman_active": false, "kinetic_energy": "O 81%, S 19%", "motion": "bends SO₄ groups"}, {"frequency_cm-1": 570, "symmetry": "Bg", "relative_intensity": null, "raman_active": true, "kinetic_energy": "O 91%", "motion": "bends SO₄ groups"}, {"frequency_cm-1": 580, "symmetry": "Ag", "relative_intensity": null, "raman_active": true, "kinetic_energy": "O 89%", "motion": "bends SO₄ groups"}, {"frequency_cm-1": 582, "symmetry": "Au (∥ b)", "relative_intensity": 0, "raman_active": false, "kinetic_energy": "O 89%", "motion": "bends SO₄ groups"}, {"frequency_cm-1": 586, "symmetry": "Bg", "relative_intensity": null, "raman_active": true, "kinetic_energy": "O 75%, S 21%", "motion": "bends SO₄ groups"}, {"frequency_cm-1": 589, "symmetry": "Ag", "relative_intensity": null, "raman_active": true, "kinetic_energy": "O 92%", "motion": "bends SO₄ groups"}, {"frequency_cm-1": 590, "symmetry": "Bu (⊥ b)", "relative_intensity": 3, "raman_active": false, "kinetic_energy": "O 88%", "motion": "bends SO₄ groups"}, {"frequency_cm-1": 597, "symmetry": "Au (∥ b)", "relative_intensity": 0, "raman_active": false, "kinetic_energy": "O 86%", "motion": "bends SO₄ groups"}, {"frequency_cm-1": 597, "symmetry": "Ag", "relative_intensity": null, "raman_active": true, "kinetic_energy": "O 80%", "motion": "bends SO₄ groups"}, {"frequency_cm-1": 607, "symmetry": "Bu (⊥ b)", "relative_intensity": 10, "raman_active": false, "kinetic_energy": "O 87%", "motion": "bends SO₄ groups"}, {"frequency_cm-1": 615, "symmetry": "Bg", "relative_intensity": null, "raman_active": true, "kinetic_energy": "O 86%", "motion": "bends SO₄ groups"}, {"frequency_cm-1": 711, "symmetry": "Bg", "relative_intensity": null, "raman_active": true, "kinetic_energy": "O 73%, S 26%", "motion": "bends SO₄ groups"}, {"frequency_cm-1": 715, "symmetry": "Bu (⊥ b)", "relative_intensity": 33, "raman_active": false, "kinetic_energy": "O 72%, S 26%", "motion": "bends SO₄ groups"}, {"frequency_cm-1": 723, "symmetry": "Ag", "relative_intensity": null, "raman_active": true, "kinetic_energy": "O 75%, S 23%", "motion": "bends SO₄ groups"}, {"frequency_cm-1": 737, "symmetry": "Au (∥ b)", "relative_intensity": 14, "raman_active": false, "kinetic_energy": "O 85%", "motion": "bends SO₄ groups"}, {"frequency_cm-1": 896, "symmetry": "Ag", "relative_intensity": null, "raman_active": true, "kinetic_energy": "O 66%, S 34%", "motion": "stretches S–O antisymmetrically"}, {"frequency_cm-1": 905, "symmetry": "Au (∥ b)", "relative_intensity": 38, "raman_active": false, "kinetic_energy": "O 80%, S 19%", "motion": "stretches S–O"}, {"frequency_cm-1": 915, "symmetry": "Bg", "relative_intensity": null, "raman_active": true, "kinetic_energy": "O 85%", "motion": "stretches S–O"}, {"frequency_cm-1": 918, "symmetry": "Bu (⊥ b)", "relative_intensity": 20, "raman_active": false, "kinetic_energy": "O 81%, S 19%", "motion": "stretches S–O"}, {"frequency_cm-1": 949, "symmetry": "Bu (⊥ b)", "relative_intensity": 100, "raman_active": false, "kinetic_energy": "O 72%, S 27%", "motion": "stretches S–O"}, {"frequency_cm-1": 962, "symmetry": "Ag", "relative_intensity": null, "raman_active": true, "kinetic_energy": "O 86%", "motion": "stretches S–O"}, {"frequency_cm-1": 963, "symmetry": "Bg", "relative_intensity": null, "raman_active": true, "kinetic_energy": "O 65%, S 35%", "motion": "stretches S–O antisymmetrically"}, {"frequency_cm-1": 972, "symmetry": "Au (∥ b)", "relative_intensity": 0, "raman_active": false, "kinetic_energy": "O 74%, S 26%", "motion": "stretches S–O"}, {"frequency_cm-1": 993, "symmetry": "Bg", "relative_intensity": null, "raman_active": true, "kinetic_energy": "O 67%, S 32%", "motion": "stretches S–O antisymmetrically"}, {"frequency_cm-1": 1002, "symmetry": "Bu (⊥ b)", "relative_intensity": 100, "raman_active": false, "kinetic_energy": "O 61%, S 39%", "motion": "stretches S–O antisymmetrically"}, {"frequency_cm-1": 1026, "symmetry": "Ag", "relative_intensity": null, "raman_active": true, "kinetic_energy": "O 66%, S 34%", "motion": "stretches S–O antisymmetrically"}, {"frequency_cm-1": 1111, "symmetry": "Au (∥ b)", "relative_intensity": 5, "raman_active": false, "kinetic_energy": "O 61%, S 39%", "motion": "stretches S–O antisymmetrically"}, {"frequency_cm-1": 1381, "symmetry": "Bu (⊥ b)", "relative_intensity": 20, "raman_active": false, "kinetic_energy": "O 59%, S 41%", "motion": "stretches S–O antisymmetrically"}, {"frequency_cm-1": 1383, "symmetry": "Au (∥ b)", "relative_intensity": 61, "raman_active": false, "kinetic_energy": "O 59%, S 41%", "motion": "stretches S–O antisymmetrically"}, {"frequency_cm-1": 1386, "symmetry": "Ag", "relative_intensity": null, "raman_active": true, "kinetic_energy": "O 58%, S 42%", "motion": "stretches S–O antisymmetrically"}, {"frequency_cm-1": 1390, "symmetry": "Bg", "relative_intensity": null, "raman_active": true, "kinetic_energy": "O 58%, S 42%", "motion": "stretches S–O antisymmetrically"}]}, "structure": {"cell": {"a": 12.419, "b": 6.694, "c": 8.568, "beta": 127.56}, "sites": [["Ge", "4e", 0, 0.0124, 0.25], ["S", "8f", 0.0892, 0.2385, 0.5446], ["O", "8f", 0.0532, 0.2194, 0.1474], ["O", "8f", 0.0869, 0.1871, 0.7147], ["O", "8f", 0.1536, 0.0632, 0.511], ["O", "8f", 0.1535, 0.4249, 0.5804]], "relaxed_in": "r²SCAN+rVV10", "starting_structure": "a calculated one from the Alexandria database"}, "ground_state": {"method": "r²SCAN+rVV10", "program": "dft", "energy_above_hull_meV_per_atom": 67, "magnetic_order": "none"}, "notes_on_the_results": {"notes": ["The second strongest line, at 1002 cm⁻¹, is 100% as strong as the strongest, so a small error could make them change places.", "The Born charges, as means over directions and each element's atoms, are 3.62 for Ge, 3.30 for S and −1.28 for O. A line's dipole needn't follow from the mean Born charges, since their principal values run from 2.54 to 4.94 for Ge, from 2.34 to 4.17 for S and from −3.12 to −0.62 for O.", "The remaining notes are on the crystal's structure and ground state.", "The crystal lies 67 meV per atom above another structure of this formula, one from our own calculations in space group P-3, whose strongest bonds, judged by their lengths, form layers."]}, "run_times": {"this_property": ["r²SCAN+rVV10 finite-difference Γ-point phonons with their ground state (22 atoms, 36 k-points): 4.9 min on 4 vCPUs (Intel Xeon 6975P-C).", "r²SCAN DFPT permittivity and Born charges with their ground state (22 atoms, 36 k-points, further k-points of its own for the field's response): 32 s on 4 vCPUs (Intel Xeon 6975P-C).", "Together these used 22 vCPU-minutes."]}}